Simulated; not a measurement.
{"formula": "V5Mo4Cr", "space_group": "P4/mmm", "property": "relaxed structure and formation energy", "method": {"name": "r²SCAN", "program": "dft", "known_error": "On magnetic metals in our tests, it missed measured formation enthalpies by 0.08 eV per atom and volumes by 2% on average. Its competing phases and elements may have used any of our builds. Put on one zero, their energies agreed within 0.13 meV per atom in nine of ten, but about one magnetic run in fifty ended in another state."}, "notes": ["A learned potential took the relaxation's first steps, and DFT finished it. No distortion of lower symmetry was looked for, except any that an order of spins or orbitals brings, so the crystal may be unstable against one.", "The hull is built from a list of measured and predicted phases of these elements, in the same method. Most of those were relaxed by a learned potential and then loosely by DFT, which in a few left the potential's cell as it was.", "In our tests the cohesive energies of 22 transition metals missed by 0.4 eV per atom on average, and a compound carries its elements' errors in proportion.", "The states at the Fermi level are averaged over about 0.1 eV.", "A label such as V1 counts that element's sites, in the structure's order.", "The formation energy is relative to bcc V, bcc Mo and antiferromagnetic bcc Cr.", "Our list of phases has no other structure of this formula, so none was compared.", "r²SCAN puts the magnetic metals Cr, Fe and Co too low in energy beside many of their compounds, so one that has been made can seem unstable, most of all where that element is among its competing phases. In our tests, the formation energies of CoSb, Co₂P, Zr₂Co, HfCo₂, FeGe, FeSi and Cr₃Si lay about 0.1 to 0.2 eV per atom above measured ones, but those of Pt's alloys with Cr or Fe (CrPt₃, FePt, FePt₃ and Fe₃Pt) lay about as far below.", "r²SCAN can give a metal moments that are too large, or that the real one lacks, and can choose the wrong order."], "caution": "Some of these results are doubtful; see the notes after them.", "structure": {"cell": {"a": 3.038, "c": 15.187}, "sites": [["V", "1a", 0, 0, 0], ["V", "2g", 0, 0, 0.2024], ["V", "2g", 0, 0, 0.4041], ["Mo", "2h", 0.5, 0.5, 0.1011], ["Mo", "2h", 0.5, 0.5, 0.3033], ["Cr", "1d", 0.5, 0.5, 0.5]], "relaxed_in": "r²SCAN", "before_relaxation": {"source": "a calculated one from the Alexandria database", "space_group": "P4/mmm", "cell": {"a": 3.046, "c": 15.209}, "sites": [["V", "1a", 0, 0, 0], ["V", "2g", 0, 0, 0.2033], ["V", "2g", 0, 0, 0.4063], ["Mo", "2h", 0.5, 0.5, 0.1017], ["Mo", "2h", 0.5, 0.5, 0.3048], ["Cr", "1d", 0.5, 0.5, 0.5]]}}, "values": {"formation_energy_eV_per_atom": -0.084, "energy_above_hull_meV_per_atom": 28, "cohesive_energy_eV_per_atom": 5.02, "band_gap_eV": 0.0, "states_at_fermi_level_per_eV_per_atom": 0.75, "unenhanced_sommerfeld_coefficient_mJ_per_K2_per_mol_of_atoms": 1.77, "density_g_per_cm3": 8.18, "volume_Å3_per_atom": 14.02, "magnetic_order": "ferrimagnetic", "kind_of_order_is_decided_in_this_method": false, "net_moment_μB_per_formula_unit": 0.33, "dimensions_of_bonding": 3, "is_polar": false, "nearest_neighbours_Å": {"V–Cr": 2.6, "V–Mo": 2.64}, "neighbours": {"V1": "8 Mo at 2.64 Å and 6 V (4 at 3.04 and 2 at 3.07 Å)", "V2": "8 Mo at 2.64 Å and 6 V (4 at 3.04, 1 at 3.06 and 1 at 3.07 Å)", "V3": "4 Cr at 2.60 Å, 4 Mo at 2.64 Å and 6 V (1 at 2.91, 4 at 3.04 and 1 at 3.06 Å)", "Mo1": "8 V at 2.64 Å and 6 Mo (4 at 3.04 and 2 at 3.07 Å)", "Mo2": "8 V at 2.64 Å, 1 Cr at 2.99 Å and 5 Mo (4 at 3.04 and 1 at 3.07 Å)", "Cr": "8 V at 2.60 Å, 2 Mo at 2.99 Å and 4 Cr at 3.04 Å"}, "lowest_mixture_of_other_formulas": [{"formula": "V3Mo2", "space_group": "R-3m", "share_of_atoms": 0.5, "formation_energy_eV_per_atom": -0.121, "structure_is_by_analogy": true}, {"formula": "VMo", "space_group": "Pm-3m", "share_of_atoms": 0.4, "formation_energy_eV_per_atom": -0.13, "structure_is_from": "OQMD"}, {"formula": "Cr", "share_of_atoms": 0.1}], "energy_above_that_mixture_meV_per_atom": 28}, "notes_on_the_results": {"notes": ["The relaxed crystal is itself among the listed phases, one from Alexandria.", "The magnetic order is undecided, since the lowest states are too close to rank with confidence."]}, "run_times": {"relaxation_and_ground_state": ["The learned potential PET-OMat, first guess at the structure, which DFT may not use (10 atoms): 7 s on 4 vCPUs (Intel Xeon).", "r²SCAN single point, 3 runs (spin-polarised): from 28 s (10 atoms, 64 k-points) to 3.1 min (20 atoms, 128 k-points, light settings) on 4 vCPUs (AMD EPYC), summing to 4.8 min.", "r²SCAN single point, 2 runs (20 atoms, 128 k-points, spin-polarised, light settings): 57 to 71 s each on 16 vCPUs (AMD EPYC).", "r²SCAN relaxation, 4 runs (spin-polarised): from 17 s (10 atoms, 288 k-points, 6 steps) to 98 s (20 atoms, 144 k-points, 6 steps) on 16 vCPUs (AMD EPYC), summing to 4.0 min.", "r²SCAN relaxation (10 atoms, 288 k-points, 5 steps): 13 s on 4 vCPUs (AMD EPYC).", "r²SCAN single point, 14 runs: from 9 s (10 atoms, 256 k-points, light settings) to 39 s (20 atoms, 128 k-points, spin-polarised, light settings) on 4 vCPUs (AMD EPYC), summing to 4.5 min.", "r²SCAN single point, 5 runs (spin-polarised): from 14 s (10 atoms, 676 k-points) to 42 s (20 atoms, 338 k-points) on 16 vCPUs (AMD EPYC), summing to 2.2 min.", "r²SCAN single point with band energies (10 atoms, 676 k-points, bands at 162 k-points, spin-polarised): 26 s on 16 vCPUs (AMD EPYC).", "Together these used 3.0 vCPU-hours."]}}